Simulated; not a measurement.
{"property": "core-level binding energies and their shifts (XPS)", "surface": "bare NiSi(010), in the setting Pnma, whose b is the shortest axis", "species": "Ni(CO)4 (tetracarbonylnickel), after a reaction on the surface. It is split into C3NiO3 (bonded to the surface's Ni and Si) and CO (bonded to the surface's Ni). Within the adsorbate 1 Ni–C bond opened.", "structure_from": "r²SCAN+rVV10 in our DFT code relaxed it, after a search with a learned potential. That search was for the whole adsorbate and met this product on the way, so other products may lie lower, and the barrier to it wasn't calculated. In that functional it lies at -2.58 eV from the clean slab and the free adsorbate.", "series": ["Core levels of the products of the adsorption of the metal carbonyls on bare NiSi(010), in the setting Pnma, whose b is the shortest axis, changing the metal", "Core levels of the products of the adsorption of compounds of Ni on bare NiSi(010), in the setting Pnma, whose b is the shortest axis, changing the ligands"], "slab": "The slab was cut from the bulk crystal, with 5 atomic layers. The lowest 2 are held at the bulk's places. Here its cell has 41 Ni, 40 Si, 4 C and 4 O in all, on 1.13 nm², which makes 0.89 of the added species per nm². This five-layer slab takes a (1×2) distortion of up to 0.5 Å, which is calculated and not a measured one, and an adsorbate can change it. The clean face is metastable, as a rearranged form of a slab of 80 atoms lies about 0.1 eV lower in r²SCAN+rVV10.", "definition": "A binding energy is the energy that takes one electron out of that atom's core shell, with the other electrons relaxed and the nuclei held, as in the main line of an X-ray photoelectron spectrum (XPS). It counts from the Fermi level. For a shift from a gas, the clean face's work function is added. A shift is this line less the other, so that a positive one is a higher binding energy. Its initial-state part is the change in the depth of the shell's Kohn–Sham level without a hole, and its final-state part is the rest, which is negative where the hole is better screened. Satellites, multiplets and vibrations are left out.", "method": "Plane-wave PAW DFT in VASP 6.6.1, in r²SCAN, RPBE and PBEsol, all on that one structure, with a cutoff of 450 eV, real-space projectors, Gaussian smearing of 0.15 eV, a shifted 3×3 mesh, and the Coulomb kernel cut off across the vacuum. The PAW files are Ni, Si_GW, C and O. Each energy is the difference of two self-consistent total energies, with and without the hole (ΔSCF). The hole is spherical and has no spin, and the rest of the core is frozen. The runs have no spin. The electron goes to the Fermi level. Our own classical correction, for a charge and its mirror image with the calculated dipole, takes out the repulsion of the hole's periodic images. Charges are Bader's, from critic2, and count the hole's own. They're only a rough guide to a shift, since a hole makes its atom's basin swell, and the border between two atoms of one element moves easily. So a species' gain of Bader electrons overstates what the hole draws from the slab, most of all where its atom is bonded to the surface. A bond here is a distance within about 0.4 Å of the sum of two covalent radii.", "scale": "The calculation gives only differences, so each functional is made to match one measured line of each element, which no shift depends on: Ni 2p3/2 at 852.8 eV from the Fermi level in NiAl (as given by Hsu et al., 1988); C 1s at 290.84 eV in CH4 gas (as given by Wang and Chong, 2025); O 1s at 539.9 eV in H2O gas (as given by Ozaki et al., 2016); Si 2p3/2 at 107.1 eV in SiH4 gas (our estimate from the 107.3 eV that Ozaki et al., 2016 give for Si 2p, which we take for the doublet's centre).", "known_errors": "Our lab check was on faces of metals, clean and with atoms or small molecules. r²SCAN missed 19 measured shifts of the substrate's own top atoms by 0.07 eV on average, or 20% of their mean size (RPBE by 0.06 eV and PBEsol by 0.06 eV), and by 0.1 at most, and had the right sign in 15 of the 15 of 0.2 eV or more. It missed 34 binding energies by 0.20 eV on average, or 0.05% (RPBE by 0.26 eV and PBEsol by 0.27 eV), and by 0.7 at most. In a change of those from one species or surface to another it missed by 0.29 eV, or 23% of the changes' mean size. That met our own marks. It had no case like this one, with such a species on this sort of substrate, so these values' errors may be larger. A transition metal's own line in a compound is less sure: r²SCAN missed 6 measured shifts of Ti, Cr, Fe and Co between gases by 0.45 eV on average, or 18% (HSE06 by 0.30 eV). The scale of Ni is set in a metallic crystal, and carries over to other materials less well. On such scales r²SCAN's binding energies of gases were off from measurements by -0.1 to +0.1 eV for Sn, -1.2 to -0.3 eV for Ti, -1.1 to -0.3 eV for Cr, +0.3 to +0.4 eV for Fe and +0.2 to +0.9 eV for Co (at most 0.3%), and no other element was tested. A distance between such a line and another element's has that error too, and shifts between like compounds should be surer. On the molecules by which we chose the PAW files, r²SCAN's shifts differed on average from those of all-electron PySCF, whose whole core relaxes, by 0.08 eV for Ni (8%; 3 molecules; 0.23 eV in the final-state part alone), 0.05 eV for C (1%; 10 molecules; 0.03 eV in the final-state part alone), 0.03 eV for O (2%; 8 molecules; 0.05 eV in the final-state part alone) and 0.18 eV for Si (7%; 6 molecules; 0.11 eV in the final-state part alone). In tests on Al, Cu or Ru, a line moved by 0.02 eV on average and 0.07 at most with the holes twice as far apart, at the same coverage (6 holes, in PBEsol); by 0.01 eV on average and 0.02 at most with a finer k-mesh (6 holes, in PBEsol); by 0.04 eV on average and 0.14 at most with a cutoff of 600 eV and exact projectors (6 holes, in r²SCAN). At the top of a tall species the holes' distance moved one by 0.11 eV. No thicker slab of a metal was tested. No shift of a surface species from a free molecule was checked against measurements, and such a one also has the error of the face's vacuum level. The lines are for this coverage, and include the field of the species in the other cells. In three PBEsol tests outside metals, a quarter of the coverage moved a line by 0.14 to 0.37 eV, or 14 to 27% of the species' change to the vacuum level. A line also depends on its structure: bonds 0.02 Å shorter moved one molecule's Hf 4f by 0.22 eV.", "substrate": {"about": "Its own lines are of a hole in a supercell of 96 atoms of the bulk crystal, at the slab's calculated lattice. The scales' crystals have lattices of their own, so even a pure metal's line can differ a little from the one that sets its scale.", "binding_energy_eV": {"Ni 2p3/2": {"r²SCAN": 853.74, "RPBE": 853.68, "PBEsol": 853.66}, "Si 2p3/2": {"r²SCAN": 99.57, "RPBE": 99.68, "PBEsol": 99.77}}, "clean_face's_work_function_eV": {"r²SCAN": 4.72, "RPBE": 4.54, "PBEsol": 4.73}, "work_function_with_the_species_in_r²SCAN_eV": 5.01}, "lines": [{"line": "Ni 2p3/2", "atom": "Ni1", "which_is": "Ni in C3NiO3, bonded to 3 C, and to Si and 2 Ni of the surface", "atoms_like_it_with_itself": 1, "bond_lengths_ang": {"C": [1.76, 1.79, 2.03], "surface Si": [2.25], "surface Ni": [2.43, 2.58]}, "height_over_the_clean_face's_outermost_heavy_atom_ang": 2.0, "binding_energy_eV": {"r²SCAN": 854.19, "RPBE": 854.15, "PBEsol": 854.15}, "shifts": [{"from": "the substrate's own line", "eV": {"r²SCAN": 0.45, "RPBE": 0.48, "PBEsol": 0.48}, "initial-state_part_in_r²SCAN_eV": 0.28, "final-state_part_in_r²SCAN_eV": 0.17}, {"from": "free Ni(CO)4's Ni bonded to 4 C", "eV": {"r²SCAN": -2.91, "RPBE": -2.95, "PBEsol": -2.9}, "initial-state_part_in_r²SCAN_eV": -0.56, "final-state_part_in_r²SCAN_eV": -2.35}], "in_r²SCAN": {"bader_charge_without_and_with_the_hole_e": [0.23, 0.37], "species'_gain_of_bader_electrons_with_the_hole": 0.76, "correction_for_the_hole's_images_already_included_eV": -0.01}}, {"line": "C 1s", "atom": "C2", "which_is": "C in CO, bonded to O, and to Ni of the surface", "atoms_like_it_with_itself": 1, "bond_lengths_ang": {"O": [1.14], "surface Ni": [1.79]}, "height_over_the_clean_face's_outermost_heavy_atom_ang": 2.0, "binding_energy_eV": {"r²SCAN": 286.22, "RPBE": 286.02, "PBEsol": 286.25}, "shifts": [{"from": "free Ni(CO)4's C bonded to O and Ni", "eV": {"r²SCAN": -3.08, "RPBE": -3.11, "PBEsol": -3.04}, "initial-state_part_in_r²SCAN_eV": -0.08, "final-state_part_in_r²SCAN_eV": -3.0}], "in_r²SCAN": {"bader_charge_without_and_with_the_hole_e": [0.97, 0.32], "species'_gain_of_bader_electrons_with_the_hole": 1.08, "correction_for_the_hole's_images_already_included_eV": 0.0}}, {"line": "O 1s", "atom": "O3", "which_is": "O in C3NiO3, bonded to C", "atoms_like_it_with_itself": 3, "bond_lengths_ang": {"C": [1.14]}, "height_over_the_clean_face's_outermost_heavy_atom_ang": 3.3, "binding_energy_eV": {"r²SCAN": 532.83, "RPBE": 532.77, "PBEsol": 532.87}, "shifts": [{"from": "free Ni(CO)4's O bonded to C", "eV": {"r²SCAN": -2.74, "RPBE": -2.77, "PBEsol": -2.72}, "initial-state_part_in_r²SCAN_eV": -0.1, "final-state_part_in_r²SCAN_eV": -2.64}], "in_r²SCAN": {"bader_charge_without_and_with_the_hole_e": [-1.14, -0.72], "species'_gain_of_bader_electrons_with_the_hole": 0.89, "range_of_the_like_atoms'_initial-state_shifts_from_this_one_eV": [-0.29, 0.04], "correction_for_the_hole's_images_already_included_eV": -0.01}}, {"line": "C 1s", "atom": "C4", "which_is": "C in C3NiO3, bonded to O and Ni, and to Ni of the surface", "atoms_like_it_with_itself": 1, "bond_lengths_ang": {"O": [1.15], "Ni": [2.03], "surface Ni": [1.86]}, "height_over_the_clean_face's_outermost_heavy_atom_ang": 2.1, "binding_energy_eV": {"r²SCAN": 286.08, "RPBE": 285.93, "PBEsol": 286.16}, "shifts": [{"from": "free Ni(CO)4's C bonded to O and Ni", "eV": {"r²SCAN": -3.22, "RPBE": -3.2, "PBEsol": -3.12}, "initial-state_part_in_r²SCAN_eV": 0.02, "final-state_part_in_r²SCAN_eV": -3.24}], "in_r²SCAN": {"bader_charge_without_and_with_the_hole_e": [0.89, 0.21], "species'_gain_of_bader_electrons_with_the_hole": 1.06, "correction_for_the_hole's_images_already_included_eV": 0.0}}, {"line": "C 1s", "atom": "C5", "which_is": "C in C3NiO3, bonded to O and Ni", "atoms_like_it_with_itself": 2, "bond_lengths_ang": {"O": [1.14], "Ni": [1.79]}, "height_over_the_clean_face's_outermost_heavy_atom_ang": 2.9, "binding_energy_eV": {"r²SCAN": 286.24, "RPBE": 286.05, "PBEsol": 286.27}, "shifts": [{"from": "free Ni(CO)4's C bonded to O and Ni", "eV": {"r²SCAN": -3.06, "RPBE": -3.08, "PBEsol": -3.01}, "initial-state_part_in_r²SCAN_eV": -0.04, "final-state_part_in_r²SCAN_eV": -3.02}], "in_r²SCAN": {"bader_charge_without_and_with_the_hole_e": [0.99, 0.32], "species'_gain_of_bader_electrons_with_the_hole": 0.98, "correction_for_the_hole's_images_already_included_eV": 0.0}}, {"line": "O 1s", "atom": "O6", "which_is": "O in CO, bonded to C", "atoms_like_it_with_itself": 1, "bond_lengths_ang": {"C": [1.14]}, "height_over_the_clean_face's_outermost_heavy_atom_ang": 3.2, "binding_energy_eV": {"r²SCAN": 532.78, "RPBE": 532.7, "PBEsol": 532.8}, "shifts": [{"from": "free Ni(CO)4's O bonded to C", "eV": {"r²SCAN": -2.79, "RPBE": -2.84, "PBEsol": -2.78}, "initial-state_part_in_r²SCAN_eV": -0.11, "final-state_part_in_r²SCAN_eV": -2.68}], "in_r²SCAN": {"bader_charge_without_and_with_the_hole_e": [-1.14, -0.72], "species'_gain_of_bader_electrons_with_the_hole": 0.98, "correction_for_the_hole's_images_already_included_eV": -0.01}}, {"line": "Ni 2p3/2", "atom": "Ni7", "which_is": "surface Ni bonded to 4 Si, and to C and Ni of the species", "atoms_like_it_with_itself": 1, "bond_lengths_ang": {"Si": [2.3, 2.35, 2.35, 2.35], "species C": [1.86], "species Ni": [2.43]}, "height_over_the_clean_face's_outermost_heavy_atom_ang": 0.3, "binding_energy_eV": {"r²SCAN": 853.53, "RPBE": 853.49, "PBEsol": 853.48}, "shifts": [{"from": "the substrate's own line", "eV": {"r²SCAN": -0.21, "RPBE": -0.19, "PBEsol": -0.18}, "initial-state_part_in_r²SCAN_eV": -0.27, "final-state_part_in_r²SCAN_eV": 0.06}], "in_r²SCAN": {"bader_charge_without_and_with_the_hole_e": [-0.26, 0.04], "correction_for_the_hole's_images_already_included_eV": 0.0}}, {"line": "Si 2p3/2", "atom": "Si8", "which_is": "surface Si bonded to 4 Ni and Si, and to Ni of the species", "atoms_like_it_with_itself": 1, "bond_lengths_ang": {"Ni": [2.33, 2.34, 2.35, 2.39], "Si": [2.49], "species Ni": [2.25]}, "height_over_the_clean_face's_outermost_heavy_atom_ang": 0.0, "binding_energy_eV": {"r²SCAN": 99.46, "RPBE": 99.55, "PBEsol": 99.68}, "shifts": [{"from": "the substrate's own line", "eV": {"r²SCAN": -0.11, "RPBE": -0.13, "PBEsol": -0.08}, "initial-state_part_in_r²SCAN_eV": 0.03, "final-state_part_in_r²SCAN_eV": -0.14}], "in_r²SCAN": {"bader_charge_without_and_with_the_hole_e": [0.44, -0.38], "correction_for_the_hole's_images_already_included_eV": 0.0}}, {"line": "Ni 2p3/2", "atom": "Ni9", "which_is": "surface Ni bonded to 5 Si, and to Ni of the species", "atoms_like_it_with_itself": 1, "bond_lengths_ang": {"Si": [2.28, 2.34, 2.35, 2.39, 2.65], "species Ni": [2.58]}, "height_over_the_clean_face's_outermost_heavy_atom_ang": -0.1, "binding_energy_eV": {"r²SCAN": 853.01, "RPBE": 852.97, "PBEsol": 852.98}, "shifts": [{"from": "the substrate's own line", "eV": {"r²SCAN": -0.73, "RPBE": -0.71, "PBEsol": -0.69}, "initial-state_part_in_r²SCAN_eV": -0.61, "final-state_part_in_r²SCAN_eV": -0.12}], "in_r²SCAN": {"bader_charge_without_and_with_the_hole_e": [-0.27, 0.06], "correction_for_the_hole's_images_already_included_eV": 0.0}}, {"line": "Ni 2p3/2", "atom": "Ni10", "which_is": "surface Ni bonded to 4 Si, and to C of the species", "atoms_like_it_with_itself": 1, "bond_lengths_ang": {"Si": [2.26, 2.31, 2.38, 2.39], "species C": [1.79]}, "height_over_the_clean_face's_outermost_heavy_atom_ang": 0.3, "binding_energy_eV": {"r²SCAN": 853.66, "RPBE": 853.62, "PBEsol": 853.61}, "shifts": [{"from": "the substrate's own line", "eV": {"r²SCAN": -0.08, "RPBE": -0.06, "PBEsol": -0.06}, "initial-state_part_in_r²SCAN_eV": -0.07, "final-state_part_in_r²SCAN_eV": -0.01}], "in_r²SCAN": {"bader_charge_without_and_with_the_hole_e": [-0.25, 0.05], "correction_for_the_hole's_images_already_included_eV": 0.0}}], "agreement_of_the_functionals": {"shifts_whose_sign_they_agree_on": 9, "shifts_whose_sign_they_disagree_on": 0, "other_shifts_within_0.1_eV_of_zero_in_one_or_more": 2, "their_mean_span": "0.05 eV, or 3% of the shifts' mean size"}, "clean_face's_top_atoms'_binding_energies_in_r²SCAN_eV": ["Si bonded to 4 Ni and Si, 0.0 Å deep: 98.99", "Ni bonded to 4 Si, 0.0 Å deep: 852.90", "Si bonded to 5 Ni, 0.0 Å deep: 99.49", "Ni bonded to 5 Si, 0.1 Å deep: 852.82", "Ni bonded to 6 Si, 1.4 Å deep: 853.49", "Si bonded to 6 Ni and Si, 1.7 Å deep: 99.35", "Ni bonded to 6 Si, 2.0 Å deep: 853.55"], "structure": {"about": "In Å, with z along the outward normal. The atoms with lines are numbered, and the rest of the species and the slab's nearest atoms follow.", "cell_ang": [[10.179, 0.0, 0.0], [0.0, 11.095, 0.0], [0.0, 0.0, 21.0]], "atoms": ["Ni1 0.00 0.00 0.00", "C2 3.40 0.17 0.06", "O3 0.66 -2.50 1.31", "C4 -2.01 0.26 0.09", "C5 0.54 1.44 0.93", "O6 3.42 -0.05 1.18", "Ni7 -1.62 0.66 -1.68", "Si8 0.04 -0.97 -2.02", "Ni9 0.94 1.24 -2.05", "Ni10 3.49 0.55 -1.69", "C 0.38 -1.52 0.80", "O 0.90 2.33 1.54", "O -2.74 0.14 0.98", "Si 5.17 -0.89 -2.16", "Si -0.69 1.46 -3.63", "Si 4.40 1.46 -3.61", "Ni -1.48 -2.07 -3.40", "Ni 1.04 -2.61 -3.37", "Si 2.04 -0.35 -3.36", "Si -2.93 -0.34 -3.35", "Si -2.40 2.85 -2.01", "Si 2.73 2.78 -2.03", "Ni 1.06 2.90 -3.93", "Ni -4.10 1.22 -2.13", "Si 0.24 3.80 -1.98", "Ni 3.58 -2.04 -3.38", "Ni 0.95 0.69 -5.17", "Si 0.12 -1.50 -5.18", "Ni 3.51 0.03 -5.22"]}, "run_times": ["the ground state of a slab in VASP, in PBEsol and then RPBE and then r²SCAN (89 atoms): 1,171 s on 16 vCPUs (Intel Xeon).", "a core hole of a slab in VASP, in PBEsol and then RPBE and then r²SCAN, 10 runs (89 atoms): 1,241 to 3,447 s each on 16 vCPUs (AMD EPYC, Intel Xeon)."]}